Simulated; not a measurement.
{"formula": "Ni5RhZn4", "space_group": "P4/mmm", "property": "plasma frequency and Fermi velocity", "method": {"name": "r²SCAN", "program": "The DFT code and BoltzTraP2 26.3.1", "known_error": "In our tests on 28 metals, its plasma frequencies missed the measured ones by 13% in the median and were mostly too high, most of all in the magnets Fe and FeSn, at 1.7 and 2.6 times the measured."}, "notes": ["BoltzTraP2 interpolated the bands from 1134 irreducible k-points. The sums over the Fermi surface are at 300 K, without spin–orbit coupling. The plasma frequency is Drude's, unscreened. All electrons are taken to have one mean free path λ, which isn't calculated. Correlations that make electrons heavier are left out.", "These are the figures of the magnetic order that is given, and can change much with that order.", "The remaining notes are on the crystal's structure and ground state.", "r²SCAN can give a metal moments that are too large, or that the real one lacks, and can choose the wrong order."], "caution": "The crystal's structure or ground state is in some doubt; see the notes after the results.", "values": {"plasma_frequency_eV": 5.48, "rms_fermi_velocity_1e5_m_per_s": 5.68, "resistivity_times_mean_free_path_1e-16_ohm_m2": 10.2, "lowest_plasma_frequency_eV": 5.41, "highest_plasma_frequency_eV": 5.61, "resistivity_times_mean_free_path_along_best_axis_1e-16_ohm_m2": 9.72, "resistivity_times_mean_free_path_along_worst_axis_1e-16_ohm_m2": 11.4, "spin_polarisation_of_current_percent": 27}, "structure": {"cell": {"a": 2.656, "c": 16.643}, "sites": [["Ni", "1a", 0, 0, 0], ["Ni", "2g", 0, 0, 0.196], ["Ni", "2g", 0, 0, 0.3948], ["Rh", "1d", 0.5, 0.5, 0.5], ["Zn", "2h", 0.5, 0.5, 0.098], ["Zn", "2h", 0.5, 0.5, 0.2942]], "relaxed_in": "r²SCAN", "starting_structure": "a calculated one from the Alexandria database"}, "ground_state": {"method": "r²SCAN", "program": "dft", "energy_above_hull_meV_per_atom": 61, "magnetic_order": "ferromagnetic", "kind_of_order_is_decided_in_this_method": false}, "notes_on_the_results": {"notes": ["The plasma frequency is 5.41 eV in the ab plane and 5.61 along c, with a root mean square of 5.48.", "The resistivity times λ is 9.72 × 10⁻¹⁶ Ω m² in the ab plane and 11.4 along c, with a harmonic mean of 10.2.", "The mean plasma frequency is 4.37 eV for the majority spin and 3.31 eV for the minority spin, which add in squares. In these sums the two spins have 0.18 and 0.24 states per eV and atom, with root-mean-square velocities of 7.00 and 4.49 × 10⁵ m/s. With one relaxation time, the current's spin polarisation is 27%, in favour of the majority spin.", "The remaining notes are on the crystal's structure and ground state.", "The magnetic order is undecided, since the lowest states are too close to rank with confidence.", "The ground state leaves out spin–orbit coupling, which is strong on Rh, and can change or remove the moments, and with them the order and any gap."]}, "run_times": {"this_property": ["r²SCAN single point with band energies, 9 runs (10 atoms, 784 k-points, spin-polarised): from 20 s (bands at 77 k-points) to 52 s (bands at 198 k-points) on 16 vCPUs, summing to 5.0 min.", "BoltzTraP2, band interpolation and Boltzmann transport, 4 runs (10 atoms): from 17 s (28 bands, 77 irreducible k-points) to 23 s (28 bands, 1,134 irreducible k-points) on 4 vCPUs (AMD EPYC), summing to 75 s.", "Together these used 85 vCPU-minutes."]}}